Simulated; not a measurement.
{"formula": "Ru2ZrSn", "space_group": "Fm-3m", "property": "relaxed structure and formation energy", "method": {"name": "r²SCAN", "program": "dft", "known_error": "On alloys and other crystals with few anions or none in our tests, it missed measured formation enthalpies by 0.05 eV per atom and volumes by 1.5% on average. Its competing phases and elements may have used one too. Put on one zero, their energies agreed within 0.13 meV per atom in nine of ten, but about one magnetic run in fifty ended in another state."}, "notes": ["A learned potential took the relaxation's first steps, and DFT finished it. No distortion of lower symmetry was looked for, except any that an order of spins or orbitals brings, so the crystal may be unstable against one.", "The hull is built from a list of measured and predicted phases of these elements, in the same method. Most of those were relaxed by a learned potential and then loosely by DFT, which in a few left the potential's cell as it was.", "In our tests the cohesive energies of 22 transition metals missed by 0.4 eV per atom on average, and a compound carries its elements' errors in proportion.", "The formation energy is relative to hcp Ru, ω-Zr (lower in r²SCAN than its usual form) and grey Sn.", "Our list of phases has no other structure of this formula, so none was compared.", "The relaxed crystal is itself among the listed phases, one from the Materials Project.", "r²SCAN puts grey tin, the reference for Sn, about 0.1 eV per atom too far below white tin, the metal (against the real difference in Mehl et al., arXiv:2010.07168). So a metal's formation energy can be about 0.1 eV too high for each Sn atom, as our fit to measured intermetallics also finds, with a wide scatter. That changes its energy above the hull only where elemental Sn is a competing phase."], "caution": "Some of these results are doubtful; see the notes after them.", "values": {"formation_energy_eV_per_atom": -0.655, "energy_above_hull_meV_per_atom": 0, "cohesive_energy_eV_per_atom": 6.04, "band_gap_eV": 0.0, "states_at_fermi_level_per_eV_per_atom": 0.02, "unenhanced_sommerfeld_coefficient_mJ_per_K2_per_mol_of_atoms": 0.05, "density_g_per_cm3": 10.28, "volume_Å3_per_atom": 16.65, "magnetic_order": "none", "formation_energy_with_spin_orbit_eV_per_atom": -0.653, "band_gap_with_spin_orbit_eV": 0.0, "states_at_fermi_level_with_spin_orbit_per_eV_per_atom": null, "dimensions_of_bonding": 3, "is_polar": false, "nearest_neighbours_Å": {"Ru–Sn": 2.79, "Ru–Zr": 2.79}, "neighbours": {"Ru": "4 Zr at 2.79 Å, 4 Sn at 2.79 Å and 6 Ru at 3.22 Å", "Zr": "8 Ru at 2.79 Å and 6 Sn at 3.22 Å", "Sn": "8 Ru at 2.79 Å and 6 Zr at 3.22 Å"}, "lowest_mixture_of_other_formulas": [{"formula": "Zr5Ru6Sn", "space_group": "Immm", "share_of_atoms": 0.6, "formation_energy_eV_per_atom": -0.686, "structure_is_by_analogy": true}, {"formula": "Ru2Sn3", "space_group": "P-4c2", "share_of_atoms": 0.333, "formation_energy_eV_per_atom": -0.151, "structure_is_from": "the Materials Project"}, {"formula": "Ru", "share_of_atoms": 0.067}], "energy_above_that_mixture_meV_per_atom": -194}, "structure": {"cell": {"a": 6.434}, "sites": [["Ru", "8c", 0.25, 0.25, 0.25], ["Zr", "4a", 0, 0, 0], ["Sn", "4b", 0.5, 0.5, 0.5]], "relaxed_in": "r²SCAN", "before_relaxation": {"source": "a calculated one from the Open Quantum Materials Database", "space_group": "Fm-3m", "cell": {"a": 6.481}, "sites": [["Ru", "8c", 0.25, 0.25, 0.25], ["Zr", "4a", 0, 0, 0], ["Sn", "4b", 0.5, 0.5, 0.5]]}}, "notes_on_the_results": {"notes": ["The values with spin–orbit coupling rest on a further run, with no atom moved. All the others leave it out. The states vary steeply with energy near the Fermi level, so their average can be far from the density at that level itself.", "The states at the Fermi level are averaged over about 0.1 eV. Its bands overlap so little that this average may be what gives it most of them, so they and the Sommerfeld coefficient are only rough.", "No lower state came from starting with parallel spins.", "Any gap is under 0.05 eV, as the valence and conduction bands touch or nearly do. They are at most 0.01 eV apart.", "With spin–orbit coupling it has no gap, as the valence and conduction bands touch. Without it there is none, as they touch.", "Its bands, in r²SCAN, touch or overlap only slightly, and that functional can close a real gap."]}, "run_times": {"relaxation_and_ground_state": ["The learned potential PET-MAD, first guess at the structure, which DFT may not use (4 atoms): 21 s on 4 vCPUs (AMD EPYC).", "r²SCAN single point, 4 runs (4 atoms): from 5 s (8×8×8 k-mesh, light settings) to 6 s (8×8×8 k-mesh, spin-polarised, light settings) on 4 vCPUs (AMD EPYC), summing to 23 s.", "r²SCAN relaxation, 2 runs (4 atoms): 7 s (8×8×8 k-mesh, 4 steps) and 13 s (15×15×15 k-mesh, 3 steps) on 4 vCPUs (AMD EPYC).", "r²SCAN single point with band energies, 3 runs (4 atoms, 9×9×9 k-mesh): from 7 s (bands at 5 k-points) to 10 s (bands at 333 k-points) on 4 vCPUs (AMD EPYC), summing to 25 s.", "r²SCAN single point with density of states (4 atoms, 13×13×13 k-mesh): 8 s on 4 vCPUs (AMD EPYC).", "r²SCAN+SOC single point with density of states (4 atoms, 13×13×13 k-mesh): 8 s on 16 vCPUs (AMD EPYC).", "r²SCAN+SOC single point with band energies (4 atoms, 13×13×13 k-mesh, bands at 7 k-points): 15 s on 4 vCPUs (AMD EPYC).", "Together these used 9.6 vCPU-minutes."]}}